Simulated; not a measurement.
{"formula": "NaSn2Sb2", "space_group": "R-3m", "property": "Mössbauer parameters", "of": {"nucleus": "119Sn"}, "method": {"name": "r²SCAN+rVV10", "program": "dft", "known_error": "In our tests its isomer shifts missed 27 measured ones by 0.12 mm/s on average, and its splittings were typically a quarter off, and too large for tin(II)."}, "notes": ["The parameters are for atoms at rest. Velocities are for the γ ray of 23.87 keV. The splitting has the sign of eQVzz, for the excited level's tabulated quadrupole moment Q of −132 mb (Stone, IAEA, INDC(NDS)-0833, 2021).", "The isomer shift is against CaSnO₃ or SnO₂, from the density at the nucleus by a straight line that is fitted to the measured shifts of 27 sites. How well it ranks similar crystals hasn't been tested.", "Spin–orbit coupling is left out, which can move the gradients at and beside Sn and Sb. In our tests it moved some heavy elements' by next to nothing, and Bi's in Bi₂Se₃ by over half."], "caution": "The crystal's structure or ground state is in some doubt; see the notes after the results.", "values": {"sites": {"Sn": {"isomer_shift_mm_per_s": 2.41, "quadrupole_splitting_mm_per_s": 0.09, "Vzz_1e21_V_per_m2": -1.09, "asymmetry": 0, "Vzz_axis": "along c"}}}, "structure": {"cell": {"a": 4.28, "c": 28.565}, "sites": [["Na", "3a", 0, 0, 0], ["Sn", "6c", 0, 0, 0.2067], ["Sb", "6c", 0, 0, 0.4081]], "relaxed_in": "r²SCAN+rVV10", "starting_structure": "a calculated one, made by putting other elements into a structure from the Materials Project or the Crystallography Open Database and relaxing it with the learned potential PET-OMat"}, "ground_state": {"method": "r²SCAN+rVV10", "program": "dft", "energy_above_hull_meV_per_atom": 6, "magnetic_order": "none"}, "notes_on_the_results": {"notes": ["By Löwdin's projections, Sn's valence shell holds 1.56 s and 2.38 p electrons, of which the p orbital along the axis of Vzz holds 0.84 electrons, and the two across it 0.77 each on average. These counts move charge from anions to cations, so they compare only between sites with like neighbours, and to about 0.03 electron. In our tests an imbalance of under 0.2 electron followed the gradient poorly. In a few test crystals an s electron was worth about +3.6 mm/s of shift, and a p electron −0.4.", "The remaining notes are on the crystal's structure and ground state.", "The crystal lies 6 meV per atom above another structure of this formula, one from our own calculations in space group R-3m too but with its atoms arranged differently."]}, "run_times": {"this_property": ["r²SCAN+rVV10 single point with electric field gradients (5 atoms, 3,200 k-points): 8 s on 16 vCPUs (AMD EPYC).", "r²SCAN+rVV10 single point with electric field gradients (5 atoms, 1,350 k-points): 10 s on 4 vCPUs (AMD EPYC).", "r²SCAN+rVV10 single point (5 atoms, 722 k-points): 8 s on 4 vCPUs (AMD EPYC).", "Together these used 3.3 vCPU-minutes."]}}